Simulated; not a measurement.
{"reaction": "SiH3Cl + HF → SiH3F + HCl", "what": "Exchange of Cl in chlorosilane with HF, in the gas", "about": "Each species is calculated as one uncharged molecule in vacuum, in its lowest form found, whatever its form in a real solid, liquid or vapour. Molecules are chosen to fill series, and some have never been made.", "series": ["Exchange of X in SiH3X with HF, in the gas", "Exchange of Cl in SiClZ3 with HF, in the gas", "Exchange of Cl in SiH3Cl with a co-reactant, in the gas"], "method": {"program": "The DFT code, in Gaussian basis sets, with all electrons and scalar relativity (X2C).", "structures": "Shapes, conformers and spins were searched with the learned potential OrbMol-v2. The lowest few of each spin were then relaxed in PBE0-D3(BJ), which also gave the harmonic vibrations. That used x2c-TZVPPall on C and H, and the energies' basis on other atoms.", "energies": "Single points on those structures, each with a search for lower electronic states, in x2c-TZVPPall (quadruple zeta from K on) with added diffuse functions, and with no counterpoise correction. Open shells are unrestricted, and so is a singlet where that lowers it. Each species has the spin that is lowest in ωB97M-V, which is the main method. ωB97M(2) is a double hybrid.", "CCSD(T)": "On restricted Hartree–Fock orbitals, in x2c-TZVPPall, plus MP2's change on going to x2c-QZVPPall with added diffuse functions. Hf to Hg instead have cc-pwCVTZ-PP and cc-pwCVQZ-PP, with core potentials. The valence is correlated, with any shells just under it, and the rest is frozen. It isn't extrapolated to a complete basis.", "thermal_terms": "An ideal gas at 1 bar, of rigid rotors with PBE0-D3(BJ)'s unscaled harmonic vibrations. The entropy of modes under about 100 cm⁻¹ is damped by Grimme's formula. Only one conformer counts, so entropies and free energies of floppy molecules are rough. All the methods share these terms, and the spin–orbit shift.", "charges_and_bond_orders": "Intrinsic charges and spin populations come from the DFT code's own form of intrinsic atomic orbitals, and bond orders are Wiberg–Mayer indices in similar orbitals.", "spin_orbit_coupling": "Only degenerate radicals' first-order lowering is counted, from their PBE0 orbitals, or for a free atom from the DFT code's built-in PBE atom."}, "check_against_measurements": "On 30 measured exchange enthalpies (nearly all the mean, per ligand, of replacing all of a centre's halides, methyls or hydrides with HF or water), ωB97M-V is off by a mean of 5 kJ/mol (11%), and passes the marks that were set beforehand. Its changes between like molecules are 19% off, and 58 of the 58 clear ones have the right sign. The other methods' mean errors are PBE0-D3(BJ) 15% on 32, r²SCAN-D4 10% on 32, ωB97M(2) 9.7%, CCSD(T) 7.6%. Cases that the two ωB97M functionals were probably fitted to don't count for those.", "check_of_the_search": "Of 139 random reactions that were searched again, with 2.5 times the effort and other random starts, 0 of 263 species and 2 of 32 saddles came out over 4 kJ/mol lower. The largest fall in a barrier was 41 kJ/mol (13%). The reaction enthalpies moved by a mean of 0.1 kJ/mol (0.04%). That leaves out 1 whose repeat hadn't ended.", "products_less_reactants": {"enthalpy_at_298_K_kJ_per_mol": {"ωB97M-V": -36.3, "PBE0-D3(BJ)": -28.3, "r²SCAN-D4": -36.8, "ωB97M(2)": -37.4, "CCSD(T)": -38.9}, "agreement": "The 5 values agree on its sign. They span 11 kJ/mol, or 29% of ωB97M-V's.", "its_parts_kJ_per_mol": {"ωB97M-V electronic energy": -31.9, "spin–orbit shift": 0.0, "PBE0-D3(BJ) zero-point energy": -3.9, "heating to 298 K": -0.5}, "PBE0-D3(BJ)_entropy_at_298_K_J_per_mol_K": 1, "ωB97M-V_Gibbs_energy_at_1_bar_kJ_per_mol": {"298 K": -37, "500 K": -37, "700 K": -36}, "D3(BJ)_dispersion's_part_of_PBE0's_value_kJ_per_mol": 2.2}, "barrier": {"path": "One step, in the reactant's spin, in which one molecule of the co-reactant binds to the centre, and passes a hydrogen to the leaving ligand's donor atom. No other mechanism was searched, and one may be faster. Any complex of the two reactants isn't calculated here. Where a Lewis acid meets a base such as NH3 or H2O, the barrier from their complex can be higher by 100 kJ/mol or more.", "search": "It's the lowest found in 16 tries with the learned potential OrbMol-v2, refined in PBE0-D3(BJ). It was followed downhill to both sides in PBE0-D3(BJ) too.", "check_against_measurements": "This kind of step is unchecked, as the check had no such case. A check on 9 measured activation energies (of β-hydride elimination from alkyls of B, Al and Ga, and of the decay of SiH4, Si2H6 and GeH4) missed its marks, as only 5 gave a saddle in PBE0. With ωB97M-V added for such saddles, 9 of the same cases give one, and ωB97M-V is off by a mean of 10 kJ/mol (6.3%), and most on Si2H6, whose saddle lies under its products. Its changes between like molecules are 83% off, and too few are clear for a verdict.", "from_the_separate_reactants_to_the_saddle_without_tunnelling": {"enthalpy_at_298_K_kJ_per_mol": {"ωB97M-V": 101.8, "PBE0-D3(BJ)": 99.0, "r²SCAN-D4": 90.9, "ωB97M(2)": 110.4, "CCSD(T)": 114.5}, "agreement": "The 5 values agree on its sign. They span 24 kJ/mol, or 23% of ωB97M-V's.", "its_parts_kJ_per_mol": {"ωB97M-V electronic energy": 105.4, "spin–orbit shift": 0.0, "PBE0-D3(BJ) zero-point energy": 2.1, "heating to 298 K": -5.7}, "PBE0-D3(BJ)_entropy_at_298_K_J_per_mol_K": -124, "ωB97M-V_Gibbs_energy_at_1_bar_kJ_per_mol": {"298 K": 139, "500 K": 164, "700 K": 190}, "D3(BJ)_dispersion's_part_of_PBE0's_value_kJ_per_mol": -3.6}, "saddle_in_PBE0-D3(BJ)": {"imaginary_wavenumber_cm⁻¹": 409, "breaking": [{"bond": "F–H", "length_Å": 1.051, "order": 0.46}, {"bond": "Si–Cl", "length_Å": 2.422, "order": 0.45}], "forming": [{"bond": "Cl–H", "length_Å": 1.657, "order": 0.37}, {"bond": "Si–F", "length_Å": 1.93, "order": 0.32}], "moving_hydrogen's_intrinsic_charge_e": 0.4, "centre's_intrinsic_charge_e": 0.83, "atoms_Å": "Si 0.000 0.000 0.000; H 1.348 -0.609 -0.140; H 0.172 1.358 -0.558; H -0.418 -0.059 1.409; Cl -2.282 0.178 -0.792; F -0.575 -1.704 -0.703; H -1.520 -1.289 -0.899"}}, "rates": {"method": "Transition-state theory for this one path, with no tunnelling or recrossing, for a free precursor molecule in 100 Pa of the co-reactant. It's capped where the step or its reverse would outrun the collisions of hard spheres 5 Å across. Where the two bind by over about 90 kJ/mol, most of the precursor can be held as their complex, and reacts more slowly than this. It's the forward rate alone, in the high-pressure limit, so a small molecule at a reactor's pressure can be far slower, and a surface far faster. The rates aren't checked against measurements, and an error of 10 kJ/mol changes one 8-fold at 300 °C. The methods share their entropies, whose error can be tenfold too, and isn't in the spread.", "200 °C": {"log10_of_the_rate_per_s": {"ωB97M-V": -7.8, "PBE0-D3(BJ)": -7.5, "r²SCAN-D4": -6.6, "ωB97M(2)": -8.7, "CCSD(T)": -9.2}, "spread_across_methods_in_powers_of_ten": 2.6, "in_ωB97M-V": {"set_by": "the saddle", "ΔH_kJ_per_mol": 100, "log10_of_the_prefactor_of_exp(−ΔH/RT)_per_s": 3.3}}, "300 °C": {"log10_of_the_rate_per_s": {"ωB97M-V": -5.8, "PBE0-D3(BJ)": -5.5, "r²SCAN-D4": -4.8, "ωB97M(2)": -6.6, "CCSD(T)": -6.9}, "spread_across_methods_in_powers_of_ten": 2.1, "in_ωB97M-V": {"set_by": "the saddle", "ΔH_kJ_per_mol": 100, "log10_of_the_prefactor_of_exp(−ΔH/RT)_per_s": 3.4}}, "400 °C": {"log10_of_the_rate_per_s": {"ωB97M-V": -4.4, "PBE0-D3(BJ)": -4.1, "r²SCAN-D4": -3.5, "ωB97M(2)": -5.0, "CCSD(T)": -5.3}, "spread_across_methods_in_powers_of_ten": 1.8, "in_ωB97M-V": {"set_by": "the saddle", "ΔH_kJ_per_mol": 100, "log10_of_the_prefactor_of_exp(−ΔH/RT)_per_s": 3.4}}}, "species": [{"species": "SiH3Cl", "name": "chlorosilane", "formula": "H3ClSi", "spin": "singlet", "starts_relaxed": {"by the learned potential": 16, "by DFT, until clearly higher": 3}, "in_PBE0-D3(BJ)": {"bonds_to_the_centre": [{"ligand": "H", "count": 3, "distances_Å": {"Si–H": 1.48}, "bond_order": 0.94, "relaxed_force_constant_N_per_m": 290, "ligand's_intrinsic_charge_e": -0.12}, {"ligand": "Cl", "count": 1, "distances_Å": {"Si–Cl": 2.055}, "bond_order": 0.91, "relaxed_force_constant_N_per_m": 284, "ligand's_intrinsic_charge_e": -0.34}], "angles_degrees": {"Cl–Si–H": [108], "H–Si–H": [110]}, "centre's_charge_e": {"intrinsic": 0.7, "Bader": 2.76}, "dipole_moment_D": 1.29, "highest_filled_level_eV": -9.04, "orbital_gap_eV": 8.58, "zero_point_energy_kJ_per_mol": 68.4, "entropy_at_298_K_J_per_mol_K": 251, "strongest_harmonic_infrared_bands_[cm⁻¹,km/mol]": [[548, 68], [654, 44], [940, 341], [2242, 52], [2255, 182]], "atoms_Å": "Si 0.000 0.000 0.000; H 1.077 -0.801 -0.624; H 0.398 1.422 0.091; H -0.330 -0.532 1.341; Cl -1.676 -0.131 -1.182"}}, {"species": "HF", "name": "hydrogen fluoride", "formula": "HF", "smiles": "F", "spin": "singlet"}, {"species": "SiH3F", "name": "fluorosilane", "formula": "H3FSi", "spin": "singlet", "starts_relaxed": {"by the learned potential": 16, "by DFT, until clearly higher": 3}, "in_PBE0-D3(BJ)": {"bonds_to_the_centre": [{"ligand": "H", "count": 3, "distances_Å": {"Si–H": 1.481}, "bond_order": 0.93, "relaxed_force_constant_N_per_m": 290, "ligand's_intrinsic_charge_e": -0.15}, {"ligand": "F", "count": 1, "distances_Å": {"Si–F": 1.601}, "bond_order": 0.66, "relaxed_force_constant_N_per_m": 518, "ligand's_intrinsic_charge_e": -0.57}], "angles_degrees": {"F–Si–H": [108], "H–Si–H": [111]}, "centre's_charge_e": {"intrinsic": 1.01, "Bader": 2.88}, "dipole_moment_D": 1.3, "highest_filled_level_eV": -9.79, "orbital_gap_eV": 9.32, "zero_point_energy_kJ_per_mol": 71.4, "entropy_at_298_K_J_per_mol_K": 239, "strongest_harmonic_infrared_bands_[cm⁻¹,km/mol]": [[717, 103], [871, 65], [954, 155], [979, 183], [2250, 287]], "atoms_Å": "Si 0.000 0.000 0.000; H 0.004 1.118 -0.970; H -0.949 0.270 1.104; H 1.362 -0.237 0.529; F -0.480 -1.324 -0.762"}}, {"species": "HCl", "name": "hydrogen chloride", "formula": "HCl", "smiles": "Cl", "spin": "singlet"}], "run_times": ["search over shapes, conformers and spins, with the learned potential OrbMol-v2, 4 runs (2 to 5 atoms): 9 to 14 s each on 4 vCPUs (AMD EPYC, Intel Xeon).", "PBE0-D3(BJ) relaxations and vibrations, in the DFT code, 4 runs (2 to 5 atoms): 4 to 22 s each on 4 vCPUs (AMD EPYC).", "single points in four functionals, with PBE0's charges and bond orders, in the DFT code, 5 runs (2 to 7 atoms): 8 to 24 s each on 4 vCPUs (AMD EPYC).", "CCSD(T) in a triple-zeta basis, and MP2 in a quadruple-zeta one, in the DFT code, 4 runs (2 to 5 atoms): 3 to 6 s each on 4 vCPUs (AMD EPYC).", "search for the saddle point, with the learned potential OrbMol-v2 (7 atoms): 97 s on 4 vCPUs (AMD EPYC).", "PBE0-D3(BJ) saddle search and vibrations, in the DFT code (7 atoms): 106 s on 4 vCPUs (AMD EPYC).", "CCSD(T) in a triple-zeta basis, and MP2 in a quadruple-zeta one, in the DFT code (7 atoms): 12 s on 8 vCPUs (AMD EPYC)."]}